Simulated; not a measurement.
{"series": "Defects on Ge's site in rutile GeO2, at a charge of 0, as scatterers of heat", "what_changes": "the guest", "about": "These values are gathered from the members' own records, and the series may have further members that aren't given here. A pair of members is compared in the methods that have both. The methods disagree on it if two put it in opposite orders, each by more than any stated margin, and it's otherwise too close to tell if one is within that margin. Signs are counted likewise. A percentage is null where the mean size is within the margin. Agreement between methods doesn't show that they're right.", "quantities": [{"quantity": "the thermal resistivity that 1e20 defects per cm³ add at 300 K, in m K/kW", "methods_and_checks": ["Each value is from VASP's force constants in that method, our T-matrix for one defect, and phono3py's Boltzmann equation, with our own sum over the three lowest branches. HSE06 and PBEsol take part of their force constants from r²SCAN, so the three aren't independent. Scattering by free carriers is left out, and for dopants that give them the measured added resistivity is typically four times r²SCAN's. For other impurities r²SCAN's is typically off by a factor of 1.6, either way. Both missed our pass mark of 1.5. Defects nearly always lower the conductivity, so the tally of signs says little here."], "members": [{"member": "Si", "r²SCAN": 1.49, "HSE06": 1.51, "PBEsol": 1.84}, {"member": "Sn", "r²SCAN": 2.96, "HSE06": 2.87, "PBEsol": 3.35}, {"member": "Hf", "r²SCAN": 7.87, "HSE06": 7.92, "PBEsol": 8.26}], "agreement": {"all methods": {"on_each_member's_sign": {"agree": 3, "disagree": 0}, "on_each_pair's_order": {"agree": 3, "disagree": 0}}, "HSE06 against r²SCAN": {"on_each_member's_sign": {"agree": 3, "disagree": 0}, "on_each_pair's_order": {"agree": 3, "disagree": 0}, "mean_difference": -0.00667, "mean_absolute_difference_as_percent_of_the_mean_size": 1.3, "mean_absolute_difference_in_changes_between_members_as_percent_of_their_mean_size": 2.2}, "PBEsol against r²SCAN": {"on_each_member's_sign": {"agree": 3, "disagree": 0}, "on_each_pair's_order": {"agree": 3, "disagree": 0}, "mean_difference": 0.377, "mean_absolute_difference_as_percent_of_the_mean_size": 9.2, "mean_absolute_difference_in_changes_between_members_as_percent_of_their_mean_size": 0.6}}}, {"quantity": "the fall in the conductivity, as a mean over directions, at 300 K with 1e20 defects per cm³, in per cent", "methods_and_checks": ["Each value is from VASP's force constants in that method, our T-matrix for one defect, and phono3py's Boltzmann equation, with our own sum over the three lowest branches. HSE06 and PBEsol take part of their force constants from r²SCAN, so the three aren't independent. Scattering by free carriers is left out, and for dopants that give them the measured added resistivity is typically four times r²SCAN's. For other impurities r²SCAN's is typically off by a factor of 1.6, either way. Both missed our pass mark of 1.5. Defects nearly always lower the conductivity, so the tally of signs says little here."], "members": [{"member": "Si", "r²SCAN": 7.4, "HSE06": 7.2, "PBEsol": 7.6}, {"member": "Sn", "r²SCAN": 13.6, "HSE06": 12.9, "PBEsol": 13.1}, {"member": "Hf", "r²SCAN": 29.5, "HSE06": 29.0, "PBEsol": 27.0}], "agreement": {"margin": 1.0, "all methods": {"on_each_member's_sign": {"agree": 3, "disagree": 0}, "on_each_pair's_order": {"agree": 3, "disagree": 0}}, "HSE06 against r²SCAN": {"on_each_member's_sign": {"agree": 3, "disagree": 0}, "on_each_pair's_order": {"agree": 3, "disagree": 0}, "mean_difference": -0.467, "mean_absolute_difference_as_percent_of_the_mean_size": 2.8, "mean_absolute_difference_in_changes_between_members_as_percent_of_their_mean_size": 2.3}, "PBEsol against r²SCAN": {"on_each_member's_sign": {"agree": 3, "disagree": 0}, "on_each_pair's_order": {"agree": 3, "disagree": 0}, "mean_difference": -0.933, "mean_absolute_difference_as_percent_of_the_mean_size": 6.3, "mean_absolute_difference_in_changes_between_members_as_percent_of_their_mean_size": 12.2}}}, {"quantity": "the guest's mean stiffness against being moved alone, as a change in per cent from that of the atom that it replaces", "methods_and_checks": ["Each value is from VASP's force constants in that method, our T-matrix for one defect, and phono3py's Boltzmann equation, with our own sum over the three lowest branches. HSE06 and PBEsol take part of their force constants from r²SCAN, so the three aren't independent. Scattering by free carriers is left out, and for dopants that give them the measured added resistivity is typically four times r²SCAN's. For other impurities r²SCAN's is typically off by a factor of 1.6, either way. Both missed our pass mark of 1.5."], "members": [{"member": "Si", "r²SCAN": -15.0, "HSE06": -12.0, "PBEsol": -12.0}, {"member": "Sn", "r²SCAN": 16.0, "HSE06": 16.0, "PBEsol": 16.0}, {"member": "Hf", "r²SCAN": -2.0, "HSE06": 0.0, "PBEsol": 1.0}], "agreement": {"margin": 2.0, "all methods": {"on_each_member's_sign": {"agree": 2, "disagree": 0, "too_close_to_tell": 1}, "on_each_pair's_order": {"agree": 3, "disagree": 0}}, "HSE06 against r²SCAN": {"on_each_member's_sign": {"agree": 2, "disagree": 0, "too_close_to_tell": 1}, "on_each_pair's_order": {"agree": 3, "disagree": 0}, "mean_difference": 1.67, "mean_absolute_difference_as_percent_of_the_mean_size": 15.2, "mean_absolute_difference_in_changes_between_members_as_percent_of_their_mean_size": 9.7}, "PBEsol against r²SCAN": {"on_each_member's_sign": {"agree": 2, "disagree": 0, "too_close_to_tell": 1}, "on_each_pair's_order": {"agree": 3, "disagree": 0}, "mean_difference": 2.0, "mean_absolute_difference_as_percent_of_the_mean_size": 18.2, "mean_absolute_difference_in_changes_between_members_as_percent_of_their_mean_size": 9.7}}}]}